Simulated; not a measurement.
{"formula": "C14H12BrClN2O4", "space_group": "P2_1", "property": "spin–orbit splittings at the band edges", "method": {"name": "r²SCAN with spin–orbit coupling", "program": "dft", "known_error": "In our tests on 11 semiconductors with no atom heavier than tellurium, r²SCAN's split-off energies were typically 5% under the measured ones (in Carrier and Wei, arXiv:cond-mat/0403409), while its gaps are usually too narrow, and its spin splittings have had only one test against measurement (Sakano et al., arXiv:1205.3005)."}, "notes": ["The bands, and so the gap, were made self-consistent with spin–orbit coupling, with no atom moved.", "Coordinates of k are in the reciprocal axes of the conventional cell.", "The remaining notes are on the crystal's structure and ground state.", "In a crystal of molecules, the gap in r²SCAN+rVV10 was typically 35 to 45% narrower than by G₀W₀ in our tests."], "values": {"r²SCAN_gap_without_the_coupling_eV": 3.05, "r²SCAN_gap_with_the_coupling_eV": 3.03, "valence_top_at": "near k = (0.42, 0.46, 0.38)", "conduction_bottom_at": "near k = (0.42, 0.46, 0.38)", "valence_spin_splitting_meV": 21, "valence_spin_splitting_coefficient_α_eV_Å": 0.2, "conduction_spin_splitting_meV": 0}, "structure": {"cell": {"a": 11.355, "b": 4.842, "c": 13.227, "beta": 92.01}, "sites": [["C", "2a", 0.0799, -0.0131, 0.4101], ["C", "2a", 0.1244, 0.2672, 0.1296], ["C", "2a", 0.1739, 0.0655, 0.0692], ["C", "2a", 0.1866, 0.1075, 0.5587], ["C", "2a", 0.1932, 0.4095, 0.2011], ["C", "2a", 0.2346, 0.1803, 0.7974], ["C", "2a", 0.27, 0.302, 0.607], ["C", "2a", 0.2894, 0.33, 0.7134], ["C", "2a", 0.2934, 0.0119, 0.0819], ["C", "2a", 0.3132, 0.3525, 0.2131], ["C", "2a", 0.3416, 0.5, 0.5677], ["C", "2a", 0.3636, 0.151, 0.1531], ["C", "2a", 0.3673, 0.6119, 0.4658], ["C", "2a", 0.3896, 0.514, 0.2872], ["H", "2a", -0.0079, 0.0007, 0.4401], ["H", "2a", 0.0314, 0.3147, 0.1203], ["H", "2a", 0.0781, 0.0555, 0.3319], ["H", "2a", 0.1137, 0.7765, 0.4174], ["H", "2a", 0.1206, 0.9542, 0.0133], ["H", "2a", 0.1536, 0.5686, 0.2467], ["H", "2a", 0.2244, 0.9614, 0.7815], ["H", "2a", 0.2844, 0.2146, 0.868], ["H", "2a", 0.3652, 0.2246, 0.4068], ["H", "2a", 0.3694, 0.7339, 0.282], ["H", "2a", 0.457, 0.1079, 0.1614], ["H", "2a", 0.4825, 0.4876, 0.2702], ["O", "2a", 0.1468, 0.9096, 0.6023], ["O", "2a", 0.1577, 0.1766, 0.4634], ["O", "2a", 0.3839, 0.8632, 0.4572], ["O", "2a", 0.3981, 0.6346, 0.6433], ["N", "2a", 0.3652, 0.5268, 0.7354], ["N", "2a", 0.3701, 0.4299, 0.3907], ["Br", "2a", 0.3654, 0.7486, 0.9972], ["Cl", "2a", 0.0886, 0.3163, 0.8153]], "relaxed_in": "r²SCAN+rVV10", "starting_structure": "a measured one from the Crystallography Open Database"}, "ground_state": {"method": "r²SCAN+rVV10", "program": "dft", "energy_above_hull_meV_per_atom": 329, "magnetic_order": "none"}, "notes_on_the_results": {"notes": ["Without the coupling, neither edge is a threefold level that lies clear of the other bands, so no split-off energy is given.", "Spins at the valence edge: the band's two branches lie 21 meV apart. The edge lies 0.094 Å⁻¹ from the zone-boundary point k = (0.5, 0.5, −0.5), where time reversal makes them meet, and 5.7 meV higher than the band there. Near that point they part by 2αk, with a linear coefficient α of 0.20 eV Å along [0 1 0] and next to nothing across it. The edge's offset is partly in a direction with less splitting, and parts the levels only as 0.054 Å⁻¹ would at the largest α. The spins keep mostly to one axis, along [0 1 0]. Their component along it makes up 100% of their squared length, with each direction of k weighted by its splitting squared. Rashba's pattern makes up 0% of the spins' squared length, with the same weights.", "Spins at the conduction edge: the band's two branches lie within 1 meV of each other. The edge lies 0.054 Å⁻¹ from the zone-boundary point k = (0.5, 0.5, −0.5), where time reversal makes them meet, and 6.5 meV lower than the band there. That is more than the splitting, so the edge has been moved by something else, and no linear coefficient describes it."]}, "run_times": {"this_property": ["r²SCAN single point, 2 runs (68 atoms): 13 s (12 k-points) and 28 s (60 k-points) on 16 vCPUs (AMD EPYC).", "r²SCAN single point with band energies, 3 runs (68 atoms, 12 k-points): from 15 s (bands at 10 k-points) to 40 s (bands at 60 k-points) on 16 vCPUs (AMD EPYC), summing to 92 s.", "r²SCAN+SOC single point with band energies (68 atoms, 12 k-points, with a search for the band edges over many further k-points): 2.5 min on 16 vCPUs (AMD EPYC).", "Together these used 76 vCPU-minutes."]}}